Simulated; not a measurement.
{"formula": "La3AlO6", "space_group": "Cmc2_1", "property": "band gap", "method": {"name": "HSE06, without phonons or spin–orbit coupling, but for the values that name the coupling", "program": "dft"}, "notes": ["Coordinates of k are in the reciprocal axes of the conventional cell."], "structure": {"cell": {"a": 9.367, "b": 11.781, "c": 5.637}, "sites": [["La", "4a", 0, 0.1062, 0], ["La", "8b", 0.1929, 0.3924, 0.0356], ["Al", "4a", 0, 0.307, 0.5763], ["O", "4a", 0, 0.2876, 0.2642], ["O", "4a", 0, 0.4487, 0.6876], ["O", "8b", 0.147, 0.2418, 0.7259], ["O", "8b", 0.159, 0.0107, 0.2714]], "relaxed_in": "r²SCAN", "starting_structure": "a calculated one from the Materials Project"}, "values": {"band_gap_eV": 5.8, "gap_type": "indirect", "valence_top_at": "zone-boundary point k = (0, 1, 0)", "conduction_bottom_at": "Γ", "least_direct_gap_eV": 5.85, "least_direct_gap_at": "Γ", "band_gap_with_spin_orbit_eV": 5.8}, "ground_state": {"method": "r²SCAN", "program": "dft", "energy_above_hull_meV_per_atom": 22, "band_gap_eV": 4.72, "magnetic_order": "none"}, "notes_on_the_results": {"notes": ["Spin–orbit coupling doesn't change the gap in r²SCAN on this structure, and so is taken not to change HSE06's."], "on_the_method": {"known_error": "In our tests on crystals other than halides to which it gave 4 to 6 eV, HSE06 missed 14 measured band gaps by 0.4 eV on average, nearly always too narrow, and 28 edges of absorption by as much, either way."}}, "run_times": {"this_property": ["HSE06 single point (20 atoms, 16 k-points): 72 s on 16 vCPUs (Intel Xeon).", "r²SCAN+SOC single point with band energies (20 atoms, 32 k-points, with a search for the band edges): 13 min on 16 vCPUs (Intel Xeon).", "Together these used 3.8 vCPU-hours.", "Of these, the runs added for a study of the band edges with spin–orbit coupling used 3.5 vCPU-hours."]}}